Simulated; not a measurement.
{"series": "Responses to fields and strains: ZrO2 with 1 X on cation sites and 1 anion vacancy, in a cell of 32 formula units, as a (001) film at -3% strain", "what_changes": "the element X", "about": "These values are gathered from the members' own records, and the series may have further members that aren't given here. A pair of members is compared in the methods that have both. The methods disagree on it if two put it in opposite orders, each by more than any stated margin, and it's otherwise too close to tell if one is within that margin. Signs are counted likewise. A percentage is null where the mean size is within the margin. Agreement between methods doesn't show that they're right.", "quantities": [{"quantity": "the polar phase's static permittivity normal to the film", "methods_and_checks": ["DFT, for one domain at 0 K, from structures that the learned potential PET-MAD proposed. Each functional has its own relaxations. Against measurements, the static permittivity of stress-free cells in r²SCAN+rVV10 had errors of −31 to +145% (8 values) in HfO2 and its alloys and −11 to +27% (6 values) in ZrO2 and its alloys."], "members": [{"member": "Sr", "r²SCAN+rVV10": 27.2, "r²SCAN": 27.4, "PBEsol": 27.9, "LDA": 27.3}, {"member": "Mg", "r²SCAN+rVV10": 27.9, "r²SCAN": 28.0, "PBEsol": 28.5, "LDA": 28.5}, {"member": "Ca", "r²SCAN+rVV10": 27.3, "r²SCAN": 27.6, "PBEsol": 28.2, "LDA": 28.4}, {"member": "Ba", "r²SCAN+rVV10": 27.3, "r²SCAN": 27.6, "PBEsol": 28.1, "LDA": 27.3}], "agreement": {"margin": 0.3, "all methods": {"on_each_member's_sign": {"agree": 4, "disagree": 0}, "on_each_pair's_order": {"agree": 2, "disagree": 0, "too_close_to_tell": 4}}, "r²SCAN against r²SCAN+rVV10": {"on_each_member's_sign": {"agree": 4, "disagree": 0}, "on_each_pair's_order": {"agree": 3, "disagree": 0, "too_close_to_tell": 3}, "mean_difference": 0.225, "mean_absolute_difference_as_percent_of_the_mean_size": 0.8, "mean_absolute_difference_in_changes_between_members_as_percent_of_their_mean_size": 33.3}, "PBEsol against r²SCAN+rVV10": {"on_each_member's_sign": {"agree": 4, "disagree": 0}, "on_each_pair's_order": {"agree": 2, "disagree": 0, "too_close_to_tell": 4}, "mean_difference": 0.75, "mean_absolute_difference_as_percent_of_the_mean_size": 2.7, "mean_absolute_difference_in_changes_between_members_as_percent_of_their_mean_size": 47.6}, "LDA against r²SCAN+rVV10": {"on_each_member's_sign": {"agree": 4, "disagree": 0}, "on_each_pair's_order": {"agree": 2, "disagree": 0, "too_close_to_tell": 4}, "mean_difference": 0.45, "mean_absolute_difference_as_percent_of_the_mean_size": 1.6, "mean_absolute_difference_in_changes_between_members_as_percent_of_their_mean_size": 181.0}}}, {"quantity": "the polar phase's e33, in C/m²", "methods_and_checks": ["DFT, for one domain at 0 K, from structures that the learned potential PET-MAD proposed. Each functional has its own relaxations. Signs are for an axis along the polarisation, as counted from the fluorite structure. This quantity wasn't checked against measurements in HfO2 or ZrO2."], "members": [{"member": "Sr", "r²SCAN+rVV10": -0.75, "r²SCAN": -0.45, "PBEsol": -0.64, "LDA": -1.05}, {"member": "Mg", "r²SCAN+rVV10": -0.28, "r²SCAN": -0.05, "PBEsol": -0.23, "LDA": -0.52}, {"member": "Ca", "r²SCAN+rVV10": -0.54, "r²SCAN": -0.25, "PBEsol": -0.43, "LDA": -0.78}, {"member": "Ba", "r²SCAN+rVV10": -0.7, "r²SCAN": -0.43, "PBEsol": -0.66, "LDA": -1.08}], "agreement": {"margin": 0.015, "all methods": {"on_each_member's_sign": {"agree": 4, "disagree": 0}, "on_each_pair's_order": {"agree": 5, "disagree": 1}}, "r²SCAN against r²SCAN+rVV10": {"on_each_member's_sign": {"agree": 4, "disagree": 0}, "on_each_pair's_order": {"agree": 6, "disagree": 0}, "mean_difference": 0.273, "mean_absolute_difference_as_percent_of_the_mean_size": 48.0, "mean_absolute_difference_in_changes_between_members_as_percent_of_their_mean_size": 14.6}, "PBEsol against r²SCAN+rVV10": {"on_each_member's_sign": {"agree": 4, "disagree": 0}, "on_each_pair's_order": {"agree": 5, "disagree": 1}, "mean_difference": 0.0775, "mean_absolute_difference_as_percent_of_the_mean_size": 13.7, "mean_absolute_difference_in_changes_between_members_as_percent_of_their_mean_size": 17.2}, "LDA against r²SCAN+rVV10": {"on_each_member's_sign": {"agree": 4, "disagree": 0}, "on_each_pair's_order": {"agree": 5, "disagree": 1}, "mean_difference": -0.29, "mean_absolute_difference_as_percent_of_the_mean_size": 51.1, "mean_absolute_difference_in_changes_between_members_as_percent_of_their_mean_size": 30.6}}}, {"quantity": "the polar phase's d33 with its plane clamped, in pm/V", "methods_and_checks": ["DFT, for one domain at 0 K, from structures that the learned potential PET-MAD proposed. Each functional has its own relaxations. Signs are for an axis along the polarisation, as counted from the fluorite structure. This quantity wasn't checked against measurements in HfO2 or ZrO2."], "members": [{"member": "Sr", "r²SCAN+rVV10": -1.92, "r²SCAN": -1.14, "PBEsol": -1.67, "LDA": -2.65}, {"member": "Mg", "r²SCAN+rVV10": -0.66, "r²SCAN": -0.11, "PBEsol": -0.57, "LDA": -1.18}, {"member": "Ca", "r²SCAN+rVV10": -1.31, "r²SCAN": -0.6, "PBEsol": -1.06, "LDA": -1.84}, {"member": "Ba", "r²SCAN+rVV10": -1.84, "r²SCAN": -1.12, "PBEsol": -1.78, "LDA": -2.8}], "agreement": {"margin": 0.05, "all methods": {"on_each_member's_sign": {"agree": 4, "disagree": 0}, "on_each_pair's_order": {"agree": 5, "disagree": 1}}, "r²SCAN against r²SCAN+rVV10": {"on_each_member's_sign": {"agree": 4, "disagree": 0}, "on_each_pair's_order": {"agree": 5, "disagree": 0, "too_close_to_tell": 1}, "mean_difference": 0.69, "mean_absolute_difference_as_percent_of_the_mean_size": 48.2, "mean_absolute_difference_in_changes_between_members_as_percent_of_their_mean_size": 16.2}, "PBEsol against r²SCAN+rVV10": {"on_each_member's_sign": {"agree": 4, "disagree": 0}, "on_each_pair's_order": {"agree": 5, "disagree": 1}, "mean_difference": 0.163, "mean_absolute_difference_as_percent_of_the_mean_size": 11.3, "mean_absolute_difference_in_changes_between_members_as_percent_of_their_mean_size": 16.9}, "LDA against r²SCAN+rVV10": {"on_each_member's_sign": {"agree": 4, "disagree": 0}, "on_each_pair's_order": {"agree": 5, "disagree": 1}, "mean_difference": -0.685, "mean_absolute_difference_as_percent_of_the_mean_size": 47.8, "mean_absolute_difference_in_changes_between_members_as_percent_of_their_mean_size": 35.3}}}, {"quantity": "the tetragonal phase's static permittivity normal to the film, with its fourfold axis along the film's normal", "methods_and_checks": ["DFT, for one domain at 0 K, from structures that the learned potential PET-MAD proposed. Each functional has its own relaxations. Against measurements, the static permittivity of stress-free cells in r²SCAN+rVV10 had errors of −31 to +145% (8 values) in HfO2 and its alloys and −11 to +27% (6 values) in ZrO2 and its alloys."], "members": [{"member": "Sr", "r²SCAN+rVV10": 20.1, "r²SCAN": 20.1, "PBEsol": 21.3, "LDA": 21.5}, {"member": "Mg", "r²SCAN+rVV10": 18.6, "r²SCAN": 18.5, "PBEsol": 20.0, "LDA": 20.5}, {"member": "Ca", "r²SCAN+rVV10": 19.0, "r²SCAN": 18.9, "PBEsol": 20.5, "LDA": 20.9}, {"member": "Ba", "r²SCAN+rVV10": 20.3, "r²SCAN": 20.6, "PBEsol": 22.2, "LDA": 22.2}], "agreement": {"margin": 0.2, "all methods": {"on_each_member's_sign": {"agree": 4, "disagree": 0}, "on_each_pair's_order": {"agree": 5, "disagree": 0, "too_close_to_tell": 1}}, "r²SCAN against r²SCAN+rVV10": {"on_each_member's_sign": {"agree": 4, "disagree": 0}, "on_each_pair's_order": {"agree": 5, "disagree": 0, "too_close_to_tell": 1}, "mean_difference": 0.025, "mean_absolute_difference_as_percent_of_the_mean_size": 0.6, "mean_absolute_difference_in_changes_between_members_as_percent_of_their_mean_size": 21.0}, "PBEsol against r²SCAN+rVV10": {"on_each_member's_sign": {"agree": 4, "disagree": 0}, "on_each_pair's_order": {"agree": 5, "disagree": 0, "too_close_to_tell": 1}, "mean_difference": 1.5, "mean_absolute_difference_as_percent_of_the_mean_size": 7.7, "mean_absolute_difference_in_changes_between_members_as_percent_of_their_mean_size": 35.5}, "LDA against r²SCAN+rVV10": {"on_each_member's_sign": {"agree": 4, "disagree": 0}, "on_each_pair's_order": {"agree": 5, "disagree": 0, "too_close_to_tell": 1}, "mean_difference": 1.77, "mean_absolute_difference_as_percent_of_the_mean_size": 9.1, "mean_absolute_difference_in_changes_between_members_as_percent_of_their_mean_size": 24.2}}}, {"quantity": "the monoclinic phase's static permittivity normal to the film, with its long axis (when stress-free) along the film's normal and its twofold axis in the film's plane", "methods_and_checks": ["DFT, for one domain at 0 K, from structures that the learned potential PET-MAD proposed. Each functional has its own relaxations. Against measurements, the static permittivity of stress-free cells in r²SCAN+rVV10 had errors of −31 to +145% (8 values) in HfO2 and its alloys and −11 to +27% (6 values) in ZrO2 and its alloys."], "members": [{"member": "Sr", "r²SCAN+rVV10": 16.5, "r²SCAN": 16.5, "PBEsol": 16.8, "LDA": 16.0}, {"member": "Mg", "r²SCAN+rVV10": 15.7, "r²SCAN": 15.9, "PBEsol": 16.3, "LDA": 15.5}, {"member": "Ca", "r²SCAN+rVV10": 16.0, "r²SCAN": 16.1, "PBEsol": 16.4, "LDA": 15.6}, {"member": "Ba", "r²SCAN+rVV10": 16.8, "r²SCAN": 16.9, "PBEsol": 17.2, "LDA": 16.4}], "agreement": {"margin": 0.2, "all methods": {"on_each_member's_sign": {"agree": 4, "disagree": 0}, "on_each_pair's_order": {"agree": 5, "disagree": 0, "too_close_to_tell": 1}}, "r²SCAN against r²SCAN+rVV10": {"on_each_member's_sign": {"agree": 4, "disagree": 0}, "on_each_pair's_order": {"agree": 5, "disagree": 0, "too_close_to_tell": 1}, "mean_difference": 0.1, "mean_absolute_difference_as_percent_of_the_mean_size": 0.6, "mean_absolute_difference_in_changes_between_members_as_percent_of_their_mean_size": 15.8}, "PBEsol against r²SCAN+rVV10": {"on_each_member's_sign": {"agree": 4, "disagree": 0}, "on_each_pair's_order": {"agree": 5, "disagree": 0, "too_close_to_tell": 1}, "mean_difference": 0.425, "mean_absolute_difference_as_percent_of_the_mean_size": 2.6, "mean_absolute_difference_in_changes_between_members_as_percent_of_their_mean_size": 23.7}, "LDA against r²SCAN+rVV10": {"on_each_member's_sign": {"agree": 4, "disagree": 0}, "on_each_pair's_order": {"agree": 5, "disagree": 0, "too_close_to_tell": 1}, "mean_difference": -0.375, "mean_absolute_difference_as_percent_of_the_mean_size": 2.3, "mean_absolute_difference_in_changes_between_members_as_percent_of_their_mean_size": 23.7}}}]}